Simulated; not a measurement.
{"formula": "Ba3GaAlGe2", "space_group": "Imm2", "property": "electron–phonon coupling and superconductivity", "method": {"name": "Harmonic phonons and their coupling to the electrons by linear response in r²SCAN, without spin–orbit coupling, and then the isotropic Eliashberg equations, with an assumed μ* of 0.13, the conventional value (arXiv:cond-mat/9604124), which we take at the phonons' root mean square energy", "program": "dft", "known_error": "In our tests on 39 superconductors it gave 0.3 to 5.5 times the measured transition temperature, and typically 1.3 times, on 20 its λ was typically 1.5 times the value inferred from experiment, and a few metals that hardly superconduct, or don't, got transitions of up to 12 K."}, "notes": ["The mesh of phonons stands for a supercell 13 Å wide. The electrons' smearing of 0.4 eV, with which the phonons were calculated, can hide a weak charge-density wave. For the sums over the Fermi surface, the phonons and their coupling were interpolated onto a much denser mesh.", "The anisotropic transition temperature is from equations that let the gap vary over the Fermi surface, and follow the density of states away from the Fermi level.", "A transition temperature of zero means that none was found down to 0.1 K."], "caution": "Some of these results are doubtful; see the notes after them.", "values": {"electron_phonon_coupling_lambda": 0.35, "lambda_by_the_element_that_moves": {"Ba": 0.17, "Ga": 0.04, "Al": 0.05, "Ge": 0.09}, "three_lowest_branches_share_of_lambda_percent": 16, "most_strongly_coupled_share_of_the_zone_that_gives_half_of_lambda_percent": 41, "superconducting_temperature_K": 0.0, "superconducting_temperature_at_other_mu_star_K": {"0.10": 0.23, "0.16": 0}, "superconducting_temperature_anisotropic_K": 0.1, "sommerfeld_coefficient_with_phonon_enhancement_mJ_per_K2_per_mol_of_formula_units": 8.0, "states_of_both_spins_at_fermi_level_per_eV_per_atom": 0.36, "plasma_energy_eV": 2.1, "root_mean_square_fermi_speed_1e6_m_per_s": 0.39, "coupling_weighted_logarithmic_mean_phonon_energy_meV": 11, "coupling_weighted_root_mean_square_phonon_energy_meV": 14, "lambda_times_mean_square_phonon_energy_meV2": 71, "phonon_energy_below_which_half_of_lambda_lies_meV": 11, "highest_phonon_energy_meV": 40}, "structure": {"cell": {"a": 4.34, "b": 5.131, "c": 19.885}, "sites": [["Ba", "2a", 0, 0, 0], ["Ba", "2a", 0, 0, 0.3659], ["Ba", "2b", 0, 0.5, 0.6796], ["Ga", "2b", 0, 0.5, 0.1189], ["Al", "2b", 0, 0.5, 0.2452], ["Ge", "2a", 0, 0, 0.5472], ["Ge", "2a", 0, 0, 0.8156]], "relaxed_in": "r²SCAN", "starting_structure": "a calculated one from the Open Quantum Materials Database"}, "ground_state": {"method": "r²SCAN", "program": "dft", "energy_above_hull_meV_per_atom": 0, "magnetic_order": "none"}, "notes_on_the_results": {"notes": ["With an eighth of the points on the mesh for the Fermi surface, λ comes out within 1%. The full mesh's density of states is within 3% of the converged one. The phonons' own mesh wasn't refined. The phonons were calculated directly at none of the wavevectors that would double the primitive cell, so an instability there could be missed."]}, "run_times": {"this_property": ["r²SCAN single point, 2 runs (7 atoms): 5 s (48 k-points) and 17 s (480 k-points) on 4 vCPUs (AMD EPYC).", "r²SCAN relaxation (7 atoms, 240 k-points, 2 steps): 11 s on 16 vCPUs (Intel Xeon).", "r²SCAN DFPT electron–phonon coupling with its ground state, Boltzmann resistivity and Eliashberg equations (7 atoms, 243 k-points, 9-point q-mesh, 4,608-point fine k- and q-mesh): 26 min on 60 vCPUs (AMD EPYC).", "Together these used 26 vCPU-hours."]}}